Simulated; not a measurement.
{"material": "amorphous Sc₀.₈Ho₀.₂O₁.₀₉N₀.₂₇ on monolayer WSe₂", "family": "amorphous insulators on monolayer channels", "design": {"channel": "WSe2", "host": "Sc", "guest": "Ho", "share": 0.2, "nitrogen": 0.2}, "what": "one cell of amorphous Sc₀.₈Ho₀.₂O₁.₀₉N₀.₂₇", "formula": "Ho9Sc36N13O48", "method": "Quenched from the melt with the learned potential PET-MAD, which also gave the vibrations, and relaxed with its cell in r²SCAN (our DFT code). The gap with vibrations is from one snapshot, so its difference from the gap at rest is noisy. A gap is at Γ. It passes over one filled level for every 20 anions, and up to as many empty ones that are spread over fewer than ten atoms. Our DFT code is version 0.2.0, and VASP is version 6.6.1, in our patched build r10. PET-MAD gives forces in two ways, as the gradient of its energy and by a quicker direct prediction, which needn't agree with it. This cell was quenched with the gradient, and the glasses in the method's own check against measurements with the direct forces. The optical permittivity is from r²SCAN in VASP.", "check_against_measurements": {"summary": "This method failed its check, against 20 barriers for holes by photoemission on MoS₂ and WS₂ of one or more layers. A change of insulator was 1.31 eV off (root mean square), where 0.5 was allowed and predicting no change gives 1.28. The values were 1.0 eV off, and the worst, one each of TiO₂ and ZnO, 2.5 eV. Three changes of channel on silica were 0.95 eV off, against 0.57. Six conduction edges by internal photoemission were from 0.4 eV too low to 1.4 eV too high. These figures are from before hydrogen was tethered to the anions in the melt. The channel's gap, which the barrier for electrons subtracts, is unchecked, as are the density, the permittivity and the bonds.", "properties": {}}, "known_limit": "Where our DFT code holds a lanthanide's 4f shell in the core, it uses pslibrary's PAW files with an added f projector. That projector was set by agreement with VASP, so a repeat in VASP isn't wholly independent.", "caveats": ["The learned potential treated Ho as Y. DFT has Ho with its 4f shell in the core, so the edges leave out any 4f levels.", "By our own rule, a cell is partly crystallised if its cations' strongest Bragg peak is over half a perfect crystal's. Glassy ones have 0.15 to 0.4 of it, and some lie between.", "The hybrid's gaps of these glasses can miss those of real films by about 2 eV either way. Silica's is 9.9 eV against a measured 8.9 (Afanas'ev and Stesmans, 2000)."], "quench_ps": 13.8, "partly_crystallised": false, "density_g_cm3": 4.778, "optical_permittivity_zz": 4.709, "gap_ev": {"r2scan": 3.136, "hse06": 4.063, "dielectric_dependent_pbe0": 4.499, "dielectric_dependent_pbe0_with_vibrations": 4.343}, "cations": {"Ho": {"anions_around": 6.444, "median_bond_angstrom": 2.284}, "Sc": {"anions_around": 5.528, "median_bond_angstrom": 2.13}}, "largest_force_left_ev_angstrom": 0.046, "structure_from_learned_potential": {"lattice_angstrom": [[11.229, 0.0, 0.0], [0.0, 11.229, 0.0], [0.0, 0.0, 11.229]], "sites_fractional": [["O", 0.2333, 0.1412, 0.5182], ["Ho", 0.8693, 0.0075, 0.7077], ["Sc", 0.6791, 0.0835, 0.4545], ["Sc", 0.7786, 0.3573, 0.4971], ["Ho", 0.0152, 0.6837, 0.1871], ["Sc", 0.1949, 0.3013, 0.4542], ["O", 0.2947, 0.2113, 0.0519], ["O", 0.3971, 0.4426, 0.8999], ["O", 0.5319, 0.2355, 0.8926], ["N", 0.3338, 0.1922, 0.7401], ["O", 0.8493, 0.6648, 0.9114], ["O", 0.2993, 0.0921, 0.2478], ["Sc", 0.5536, 0.3783, 0.9953], ["Sc", 0.2926, 0.707, 0.0809], ["O", 0.4636, 0.3472, 0.1446], ["Sc", 0.7629, 0.5364, 0.7751], ["Ho", 0.6984, 0.1386, 0.9625], ["Sc", 0.9542, 0.1112, 0.4319], ["Ho", 0.4789, 0.797, 0.3961], ["Sc", 0.2107, 0.6037, 0.6455], ["O", 0.2452, 0.9323, 0.6594], ["O", 0.6995, 0.1382, 0.7568], ["O", 0.8237, 0.3611, 0.3204], ["N", 0.4577, 0.9667, 0.8515], ["N", 0.4075, 0.729, 0.9353], ["Sc", 0.4762, 0.5959, 0.8447], ["Sc", 0.8397, 0.2631, 0.7318], ["N", 0.3376, 0.3543, 0.3662], ["O", 0.9657, 0.8405, 0.0813], ["Sc", 0.9642, 0.7166, 0.7774], ["N", 0.137, 0.6865, 0.5046], ["O", 0.3206, 0.5523, 0.1804], ["Sc", 0.0447, 0.4142, 0.7116], ["O", 0.4057, 0.611, 0.4094], ["O", 0.638, 0.5222, 0.9247], ["Sc", 0.4487, 0.4804, 0.2745], ["N", 0.8275, 0.0159, 0.3294], ["Sc", 0.3735, 0.8321, 0.7547], ["Sc", 0.1558, 0.1811, 0.1819], ["O", 0.3237, 0.9118, 0.4157], ["O", 0.0485, 0.0826, 0.0774], ["O", 0.7023, 0.3814, 0.6801], ["N", 0.8454, 0.6766, 0.6504], ["Sc", 0.3657, 0.1194, 0.9013], ["Sc", 0.584, 0.9907, 0.7201], ["O", 0.6172, 0.9212, 0.3514], ["O", 0.1626, 0.0769, 0.8711], ["O", 0.0635, 0.5247, 0.3224], ["O", 0.1976, 0.4206, 0.6055], ["Sc", 0.3788, 0.0203, 0.5563], ["Sc", 0.6685, 0.9691, 0.186], ["O", 0.8937, 0.7328, 0.3421], ["O", 0.153, 0.3701, 0.8662], ["O", 0.7241, 0.8933, 0.8052], ["O", 0.0117, 0.0047, 0.5714], ["O", 0.6158, 0.5117, 0.1948], ["Sc", 0.8166, 0.8546, 0.9608], ["Sc", 0.0504, 0.2171, 0.9259], ["O", 0.6718, 0.8043, 0.0731], ["Sc", 0.2648, 0.92, 0.2347], ["Sc", 0.7726, 0.8438, 0.4107], ["O", 0.8858, 0.1549, 0.8765], ["O", 0.4553, 0.3816, 0.6281], ["O", 0.7439, 0.9343, 0.5683], ["Sc", 0.013, 0.4982, 0.9626], ["N", 0.0845, 0.5866, 0.7702], ["O", 0.3777, 0.6345, 0.6942], ["O", 0.6116, 0.6223, 0.7188], ["O", 0.0278, 0.2261, 0.7128], ["O", 0.9046, 0.5321, 0.1177], ["O", 0.0847, 0.9791, 0.3101], ["Ho", 0.5248, 0.5507, 0.5566], ["Sc", 0.441, 0.1689, 0.1807], ["Sc", 0.6859, 0.7686, 0.6466], ["Sc", 0.1693, 0.1078, 0.6894], ["O", 0.6455, 0.7099, 0.4771], ["N", 0.0706, 0.3348, 0.086], ["O", 0.137, 0.6025, 0.0378], ["Sc", 0.4761, 0.2786, 0.4577], ["N", 0.5429, 0.0481, 0.0883], ["N", 0.8178, 0.1868, 0.537], ["O", 0.8002, 0.005, 0.067], ["O", 0.8975, 0.4126, 0.833], ["O", 0.2314, 0.8834, 0.0542], ["Sc", 0.9786, 0.3932, 0.233], ["Ho", 0.1415, 0.8849, 0.4844], ["Ho", 0.262, 0.4092, 0.0464], ["Sc", 0.3104, 0.3643, 0.749], ["N", 0.5317, 0.131, 0.5676], ["O", 0.9695, 0.8896, 0.8394], ["O", 0.5811, 0.1929, 0.32], ["O", 0.0601, 0.2455, 0.3352], ["N", 0.4914, 0.8706, 0.6177], ["O", 0.4161, 0.818, 0.1893], ["Sc", 0.9447, 0.984, 0.1917], ["Ho", 0.9533, 0.6094, 0.4885], ["O", 0.5985, 0.4111, 0.4242], ["O", 0.1886, 0.7451, 0.2558], ["Ho", 0.7254, 0.6089, 0.0748], ["Sc", 0.669, 0.3418, 0.2413], ["Sc", 0.5538, 0.2526, 0.7105], ["Sc", 0.4908, 0.8737, 0.0151], ["Sc", 0.0939, 0.9436, 0.9678], ["Sc", 0.2253, 0.6048, 0.356], ["O", 0.6999, 0.2987, 0.0705], ["O", 0.9254, 0.4302, 0.569]]}, "structure_after_r2scan": {"lattice_angstrom": [[11.26, 0.124, -0.004], [0.124, 11.363, -0.21], [-0.004, -0.21, 11.013]], "sites_fractional": [["O", 0.2163, 0.1357, 0.5157], ["Ho", 0.8713, 0.0007, 0.7171], ["Sc", 0.6991, 0.0875, 0.4753], ["Sc", 0.7893, 0.3607, 0.4987], ["Ho", 0.0174, 0.6906, 0.1869], ["Sc", 0.2047, 0.2936, 0.449], ["O", 0.2874, 0.215, 0.0509], ["O", 0.397, 0.4452, 0.8972], ["O", 0.5287, 0.2344, 0.8903], ["N", 0.3367, 0.1812, 0.7332], ["O", 0.8539, 0.6547, 0.913], ["O", 0.2846, 0.0945, 0.245], ["Sc", 0.5566, 0.3801, 0.9954], ["Sc", 0.2938, 0.7093, 0.0785], ["O", 0.4513, 0.3518, 0.1324], ["Sc", 0.7651, 0.5356, 0.7732], ["Ho", 0.6883, 0.1282, 0.957], ["Sc", 0.9743, 0.1079, 0.438], ["Ho", 0.4806, 0.8, 0.3966], ["Sc", 0.2127, 0.5953, 0.6518], ["O", 0.2475, 0.9316, 0.6601], ["O", 0.6985, 0.1355, 0.7505], ["O", 0.8281, 0.3673, 0.3182], ["N", 0.4644, 0.964, 0.8531], ["N", 0.4067, 0.7323, 0.9344], ["Sc", 0.4777, 0.5955, 0.8444], ["Sc", 0.8395, 0.2582, 0.7348], ["N", 0.3525, 0.3314, 0.3544], ["O", 0.9564, 0.8414, 0.0846], ["Sc", 0.9649, 0.7105, 0.7817], ["N", 0.1375, 0.6859, 0.5184], ["O", 0.3178, 0.5551, 0.1845], ["Sc", 0.0455, 0.4093, 0.7072], ["O", 0.408, 0.6121, 0.4094], ["O", 0.6414, 0.5172, 0.9199], ["Sc", 0.4492, 0.4772, 0.2706], ["N", 0.8262, 0.0228, 0.34], ["Sc", 0.3783, 0.8327, 0.7505], ["Sc", 0.1466, 0.1863, 0.1764], ["O", 0.3231, 0.9165, 0.4174], ["O", 0.0354, 0.0859, 0.0793], ["O", 0.7052, 0.3796, 0.6774], ["N", 0.8458, 0.6718, 0.6525], ["Sc", 0.3715, 0.1174, 0.9033], ["Sc", 0.5847, 0.988, 0.7165], ["O", 0.6161, 0.9142, 0.3342], ["O", 0.1605, 0.0763, 0.8747], ["O", 0.0699, 0.5339, 0.3206], ["O", 0.2021, 0.4143, 0.6032], ["Sc", 0.3748, 0.03, 0.5601], ["Sc", 0.6577, 0.0322, 0.2146], ["O", 0.8989, 0.7365, 0.3461], ["O", 0.158, 0.3664, 0.8633], ["O", 0.7251, 0.8966, 0.807], ["O", 0.0162, 0.0003, 0.5814], ["O", 0.6121, 0.5013, 0.1804], ["Sc", 0.8064, 0.8502, 0.9679], ["Sc", 0.0464, 0.2194, 0.9233], ["O", 0.6667, 0.7855, 0.053], ["Sc", 0.2602, 0.9241, 0.2375], ["Sc", 0.7686, 0.8467, 0.4008], ["O", 0.8831, 0.1455, 0.8747], ["O", 0.4588, 0.381, 0.6245], ["O", 0.7453, 0.9335, 0.5694], ["Sc", 0.013, 0.5008, 0.9622], ["N", 0.0841, 0.5783, 0.775], ["O", 0.3807, 0.6342, 0.6904], ["O", 0.6136, 0.6252, 0.7172], ["O", 0.0278, 0.2258, 0.7176], ["O", 0.9067, 0.5381, 0.1224], ["O", 0.075, 0.9831, 0.319], ["Ho", 0.5239, 0.5513, 0.5557], ["Sc", 0.4202, 0.1828, 0.1839], ["Sc", 0.6886, 0.7653, 0.6426], ["Sc", 0.1637, 0.1009, 0.6911], ["O", 0.6473, 0.711, 0.4703], ["N", 0.0685, 0.3392, 0.0823], ["O", 0.1374, 0.602, 0.0413], ["Sc", 0.4917, 0.279, 0.4547], ["N", 0.525, 0.0575, 0.0905], ["N", 0.8312, 0.1932, 0.5429], ["O", 0.7829, 0.0044, 0.0761], ["O", 0.9001, 0.4091, 0.832], ["O", 0.2124, 0.874, 0.0596], ["Sc", 0.9815, 0.4035, 0.2342], ["Ho", 0.1446, 0.8786, 0.4857], ["Ho", 0.2609, 0.4114, 0.0438], ["Sc", 0.3116, 0.3545, 0.7477], ["N", 0.5326, 0.1303, 0.5627], ["O", 0.9685, 0.8837, 0.84], ["O", 0.6017, 0.1876, 0.315], ["O", 0.0637, 0.2533, 0.3357], ["N", 0.4927, 0.8698, 0.6111], ["O", 0.4085, 0.8176, 0.1879], ["Sc", 0.9353, 0.9872, 0.1928], ["Ho", 0.9579, 0.6132, 0.4874], ["O", 0.6015, 0.4137, 0.4176], ["O", 0.1822, 0.7563, 0.2735], ["Ho", 0.7271, 0.6044, 0.0724], ["Sc", 0.6765, 0.3424, 0.2405], ["Sc", 0.5569, 0.2524, 0.7085], ["Sc", 0.4998, 0.8718, 0.0245], ["Sc", 0.0871, 0.9465, 0.9672], ["Sc", 0.2269, 0.6139, 0.3566], ["O", 0.6984, 0.2864, 0.0674], ["O", 0.9337, 0.4355, 0.5611]]}, "run_times": ["r²SCAN and HSE06 on the channel in our DFT code, 2 runs (3 to 12 atoms): 24 to 45 s each on 16 vCPUs (AMD EPYC, Intel Xeon).", "melt and quench of the film with PET-MAD, 16 runs (139 atoms): 805 to 3,148 s each on 4 vCPUs (AMD EPYC, Intel Xeon).", "relaxation of the sheet on the film with PET-MAD and D3, 16 runs (175 atoms): 411 to 931 s each on 4 vCPUs (AMD EPYC).", "r²SCAN+rVV10 relaxation of the stack in our DFT code, 16 runs (175 atoms): 119 to 485 s each on 16 vCPUs (AMD EPYC, Intel Xeon).", "melt, quench and vibrations of the glass with PET-MAD, on its energy's gradient, 6 runs (106 atoms): 2,208 to 3,934 s each on 4 vCPUs (AMD EPYC, Intel Xeon).", "r²SCAN relaxation of the glass in our DFT code, 6 runs (106 atoms): 107 to 271 s each on 16 vCPUs (AMD EPYC).", "levels of the glass in our DFT code, once with HSE06 and twice with dielectric-dependent PBE0, 6 runs (106 atoms): 242 to 672 s each on 16 vCPUs (AMD EPYC, Intel Xeon)."]}